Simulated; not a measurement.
{"formula": "Rb2LaScS4", "space_group": "P2/m", "property": "refractive index and optical absorption", "method": {"name": "r²SCAN+rVV10 by independent particles, moved to HSE06's gap, without excitons, local fields, phonons or spin–orbit coupling", "program": "dft", "known_error": "In our tests on 54 crystals with direct gaps over 1.2 eV, it missed the refractive index measured below the gap by 3% on average, while Abbe numbers were about a quarter too high, and absorption near the edge was often only half the measured."}, "notes": ["r²SCAN+rVV10 misplaces the f levels of La, so the transitions from or to them are unreliable.", "The onsets share the error of HSE06's gap. In our tests on 150 semiconductors to which it gave 1 to 4 eV, HSE06 missed the measured gap by 0.3 eV on average, and was up to about 1 eV too narrow in ionic ones.", "The remaining notes are on the crystal's structure and ground state.", "The gap in r²SCAN+rVV10 is typically 20 to 30% too narrow, by our tests."], "structure": {"cell": {"a": 7.057, "b": 4.069, "c": 7.941, "beta": 107.07}, "sites": [["Rb", "1a", 0, 0, 0], ["Rb", "1e", 0.5, 0.5, 0], ["La", "1f", 0, 0.5, 0.5], ["Sc", "1g", 0.5, 0, 0.5], ["S", "2m", 0.2566, 0, 0.696], ["S", "2n", 0.2909, 0.5, 0.3122]], "relaxed_in": "r²SCAN+rVV10", "starting_structure": "a calculated one from the Alexandria database"}, "values": {"refractive_index_at_long_wavelengths": 2.2, "electronic_permittivity": 4.84, "refractive_index_at_589_nm": 2.32, "refractive_index_at_589_nm_by_polarisation": {"perpendicular to the ab plane": 2.22, "along b": 2.37, "along a": 2.38}, "birefringence_at_long_wavelengths": 0.121, "birefringence_at_589_nm": 0.16, "abbe_number": 12, "onset_of_direct_absorption_at_1_per_μm_eV": 3.28, "onset_above_band_gap_eV": 0.31, "onset_of_direct_absorption_at_10_per_μm_eV": 3.62, "direct_absorption_at_589_nm_per_μm": 0, "efficiency_of_an_ideal_solar_cell_0.5_μm_thick_by_direct_absorption_percent": 2.2}, "ground_state": {"method": "r²SCAN+rVV10", "program": "dft", "energy_above_hull_meV_per_atom": 43, "magnetic_order": "none"}, "notes_on_the_results": {"notes": ["Every transition is moved up by 0.65 eV, which makes the least direct gap 2.98 eV, as in HSE06. That is also its band gap, to within 0.02 eV.", "The transition across r²SCAN+rVV10's least direct gap, at Γ, is forbidden or nearly so: its Kane energy 2|p|²/m is under 0.01 eV. The first transition at that point whose mean Kane energy is 1 eV or more lies 0.82 eV higher.", "Direct absorption that is under 1 per μm, but can still matter in a thick piece, begins at the least direct gap of 2.98 eV.", "Some polarisation reaches 1 per μm at 3.21 eV, and at 3.38 eV all of them do, a spread of 0.16 eV. The first polarisation lies along b and the last at 4° from c, 90° apart.", "Up to 10 eV, the mean ε₂, smoothed by 0.1 eV, has peaks of 5.9 at 4.0 eV, 5.1 at 5.2 eV and 5.8 at 7.8 eV.", "Sunlight (AM1.5G) offers 2.0 mA/cm² above the band gap of 2.97 eV, of which a film 500 nm thick on a mirror, with no reflection at its front, absorbs 0.9. With only the radiative loss of a perfect absorber with that gap, a film's efficiency would be 2.2%."]}, "run_times": {"this_property": ["HSE06 single point with band energies (8 atoms, 50 k-points, bands at 6 k-points): 12 s on 16 vCPUs (Intel Xeon).", "r²SCAN+rVV10 single point with independent-particle optics (8 atoms, 80 k-points, 89 bands, k·p interpolation between the k-points): 65 s on 4 vCPUs (Intel Xeon).", "r²SCAN+rVV10 single point with independent-particle optics (8 atoms, 80 k-points, 1 k-point for the optics, 33 empty bands): 30 s on 4 vCPUs (Intel Xeon).", "Together these used 9.5 vCPU-minutes."]}}